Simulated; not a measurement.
{"formula": "Ag7S2BrCl2", "space_group": "Imm2", "property": "relaxed structure and formation energy", "method": {"name": "r²SCAN", "program": "dft", "known_error": "On compounds other than oxides and halides in our tests, it missed measured formation enthalpies by 0.06 eV per atom and volumes by 1.6% on average. Its competing phases and elements may have used any of our builds. Put on one zero, their energies agreed within 0.13 meV per atom in nine of ten, but about one magnetic run in fifty ended in another state."}, "notes": ["The hull is built from a list of measured and predicted phases of these elements, in the same method. Most of those were relaxed by a learned potential and then loosely by DFT, which in a few left the potential's cell as it was.", "In our tests the cohesive energies of 22 transition metals missed by 0.4 eV per atom on average, and a compound carries its elements' errors in proportion.", "A label such as Ag1 counts that element's sites, in the structure's order.", "Our list of phases has no other structure of this formula, so none was compared.", "r²SCAN puts Cu's and Ag's filled d levels too high, so such a compound's gap is typically 0.6 to 1.1 eV too narrow, and can close."], "values": {"formation_energy_eV_per_atom": -0.295, "energy_above_hull_meV_per_atom": 63, "cohesive_energy_eV_per_atom": 2.79, "band_gap_eV": 0.83, "gap_is_direct": false, "least_direct_gap_eV": 1.59, "density_g_per_cm3": 5.7, "volume_Å3_per_atom": 23.53, "magnetic_order": "none", "dimensions_of_bonding": 3, "is_polar": true, "nearest_neighbours_Å": {"Ag–S": 2.47, "Ag–Cl": 2.61, "Ag–Br": 2.88}, "neighbours": {"Ag1": "2 S at 2.47 Å (168° apart), 4 Ag at 3.10 Å and 2 Br at 3.14 Å", "Ag2": "2 S at 2.60 and 2.62 Å, 1 Cl at 2.85 Å, 2 Ag at 3.07 Å and 2 Br at 3.27 Å", "Ag3": "4 Cl (2 at 2.61 and 2 at 2.74 Å) and 1 S at 2.64 Å [AgCl₄S trigonal bipyramid]", "Ag4": "2 S at 2.47 Å (139° apart), 2 Br at 2.88 and 3.55 Å and 4 Ag (2 at 3.07 and 2 at 3.10 Å)", "S": "6 Ag at 2.47 to 2.64 Å", "Br": "10 Ag at 2.88 to 3.55 Å", "Cl": "5 Ag (2 at 2.61, 2 at 2.74 and 1 at 2.85 Å)"}, "lowest_mixture_of_other_formulas": [{"formula": "Ag5S2Cl", "space_group": "Pna2_1", "share_of_atoms": 0.667, "formation_energy_eV_per_atom": -0.263, "structure_is_by_analogy": true}, {"formula": "AgBr", "space_group": "Fm-3m", "share_of_atoms": 0.167, "formation_energy_eV_per_atom": -0.456, "structure_is_from": "the Materials Project"}, {"formula": "AgCl", "space_group": "Fm-3m", "share_of_atoms": 0.167, "formation_energy_eV_per_atom": -0.642, "structure_is_from": "the Materials Project"}], "energy_above_that_mixture_meV_per_atom": 63}, "structure": {"cell": {"a": 4.611, "b": 23.458, "c": 5.221}, "sites": [["Ag", "2a", 0, 0, 0], ["Ag", "4d", 0, 0.0983, 0.4497], ["Ag", "4d", 0, 0.217, 0.951], ["Ag", "4d", 0, 0.4206, 0.3283], ["S", "4d", 0, 0.1045, 0.9517], ["Br", "2b", 0, 0.5, 0.907], ["Cl", "4d", 0, 0.2199, 0.4509]], "relaxed_in": "r²SCAN", "before_relaxation": {"source": "a calculated one from the Alexandria database", "space_group": "Imm2", "cell": {"a": 4.651, "b": 23.673, "c": 5.257}, "sites": [["Ag", "2a", 0, 0, 0], ["Ag", "4d", 0, 0.0973, 0.4442], ["Ag", "4d", 0, 0.2168, 0.9432], ["Ag", "4d", 0, 0.4221, 0.3253], ["S", "4d", 0, 0.1047, 0.9456], ["Br", "2b", 0, 0.5, 0.9016], ["Cl", "4d", 0, 0.2197, 0.4432]]}}, "notes_on_the_results": {"notes": ["DFT reaches this structure both by itself and after a learned potential has taken the relaxation's first steps. No distortion of lower symmetry was looked for, except any that an order of spins or orbitals brings, so the crystal may be unstable against one.", "Through its 1 to 2 S, 0 to 2 Br and 0 to 4 Cl, each Ag shares faces with 0 to 2 Ag, edges with 4 to 7 Ag, and corners with 9 to 15 Ag (Ag–S/Br/Cl–Ag 90 to 177°).", "The formation energy is relative to fcc Ag, orthorhombic S₈, solid Br₂ and Cl₂ molecules.", "No moments survive from a start with parallel spins.", "The band gap is indirect, from the zone-boundary point k = (0.5, 0.5, 0.5) to Γ. The least direct gap lies at a point near k = (0.03, 0, 0). Here k is in the reciprocal axes of the conventional cell."]}, "run_times": {"relaxation_and_ground_state": ["The learned potential PET-MAD, first guess at the structure, which DFT may not use (12 atoms): 8 s on 4 vCPUs (AMD EPYC).", "r²SCAN single point, 5 runs (12 atoms): from 25 s (35 k-points, spin-polarised) to 40 s (200 k-points) on 4 vCPUs (Intel Xeon), summing to 2.7 min.", "r²SCAN relaxation (12 atoms, 80 k-points, 6 steps): 10 s on 16 vCPUs (AMD EPYC).", "r²SCAN relaxation (12 atoms, 35 k-points, 4 steps): 20 s on 4 vCPUs (Intel Xeon).", "r²SCAN single point with band energies (12 atoms, 80 k-points, bands at 88 k-points): 38 s on 16 vCPUs (Intel Xeon).", "r²SCAN single point with band energies, 2 runs (12 atoms, 80 k-points): 30 s (bands at 26 k-points) and 61 s (bands at 13 k-points) on 4 vCPUs (Intel Xeon).", "Together these used 31 vCPU-minutes."]}}